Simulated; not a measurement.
{"formula": "CsLuFeS3", "space_group": "Cmcm", "property": "electric field gradients and quadrupole couplings", "method": {"name": "r²SCAN+rVV10", "program": "dft", "known_error": "In our tests on 74 crystals, none a known magnet or with a U, 83 quadrupole couplings lay typically 10% from the measured ones, but small ones can be far off, and in four salts with nearly degenerate d orbitals Fe's Mössbauer splittings were mostly 1.6 to 3 times too large."}, "notes": ["The gradients are for atoms at rest. Vzz is the tensor's principal value of largest size. A coupling is the size of eQVzz/h, for the isotope's tabulated quadrupole moment Q (Stone, IAEA, INDC(NDS)-0833, 2021). A site's number counts its element's sites in the structure's order.", "Spin–orbit coupling is left out, which can move the gradients at and beside Lu. In our tests it moved some heavy elements' by next to nothing, and Bi's in Bi₂Se₃ by over half.", "The gradients are those of the magnetic state, whose order, uneven filling of the orbitals or slight distortion can give a site a gradient or an asymmetry that the structure's symmetry forbids. Where it makes a site's atoms differ, the largest is given. An NQR line leaves out the hyperfine field of that order, which would split it.", "The remaining notes are on the crystal's structure and ground state.", "r²SCAN's large moments can open a gap in a chalcogenide or pnictide of Fe, Co or Ni that is really a metal, as FeSe is, though a real gap may also be over twice as wide.", "r²SCAN+rVV10 can choose the wrong magnetic order, or give one to a crystal that really has none.", "r²SCAN puts the magnetic metals Cr, Fe and Co too low in energy beside many of their compounds, so this crystal's energy above the hull may be too high."], "structure": {"cell": {"a": 3.919, "b": 15.396, "c": 10.202}, "sites": [["Cs", "4c", 0, 0.2589, 0.25], ["Lu", "4a", 0, 0, 0], ["Fe", "4c", 0, 0.531, 0.25], ["S", "4c", 0, 0.9462, 0.25], ["S", "8f", 0, 0.3878, 0.5605]], "relaxed_in": "r²SCAN+rVV10", "starting_structure": "a calculated one from the Open Quantum Materials Database"}, "values": {"sites": {"Cs": {"Vzz_1e21_V_per_m2": 7.61, "asymmetry": 0.62, "isotope": "133Cs", "quadrupole_coupling_size_MHz": 0.631, "highest_NQR_line_MHz": 0.13}, "Lu": {"Vzz_1e21_V_per_m2": 7.01, "asymmetry": 0.57, "isotope": "175Lu", "quadrupole_coupling_size_MHz": 592, "highest_NQR_line_MHz": 122}, "Fe": {"Vzz_1e21_V_per_m2": 16.1, "asymmetry": 0.31}, "S1": {"Vzz_1e21_V_per_m2": 4.1, "asymmetry": 0.39, "Vzz_axis": "along a", "isotope": "33S", "quadrupole_coupling_size_MHz": 6.88, "highest_NQR_line_MHz": 3.53}, "S2": {"Vzz_1e21_V_per_m2": 3.44, "asymmetry": 0.39, "Vzz_axis": "towards a neighbouring Fe", "isotope": "33S", "quadrupole_coupling_size_MHz": 5.78, "highest_NQR_line_MHz": 2.96}}}, "ground_state": {"method": "r²SCAN+rVV10", "program": "dft", "energy_above_hull_meV_per_atom": 25, "magnetic_order": "antiferromagnetic"}, "notes_on_the_results": {"notes": ["By Löwdin's projections, S1's p orbital along the axis of Vzz holds 1.57 electrons, and the two across it 1.62 each on average; S2's p orbital along the axis of Vzz holds 1.56 electrons, and the two across it 1.62 each on average. These counts move charge from anions to cations, so they compare only between sites with like neighbours, and to about 0.03 electron. In our tests an imbalance of under 0.2 electron followed the gradient poorly."]}, "run_times": {"this_property": ["r²SCAN+rVV10 single point with electric field gradients (24 atoms, 60 k-points, spin-polarised): 66 s on 16 vCPUs (Intel Xeon).", "r²SCAN+rVV10 single point (24 atoms, 60 k-points, spin-polarised): 66 s on 16 vCPUs (Intel Xeon).", "Together these used 35 vCPU-minutes."]}}